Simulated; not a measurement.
{"material": "amorphous Ge₃₂Se₃₀S₂₈Te₁₀", "family": "selector and phase-change alloys", "design": {"base": "Ge", "second": "Se", "second_percent": 30, "third": "S", "third_percent": 28, "fourth": "Te", "fourth_percent": 10}, "nominal_atomic_percent": {"Ge": 32.0, "S": 28.0, "Se": 30.0, "Te": 10.0}, "method": "One cell of this glass, which learned potentials quenched from the melt and DFT then relaxed. One cell's values scatter about the glass's. The melts were cooled under a load, which was chosen to bring six trial glasses near their measured densities. So fast a quench leaves more disorder than a real glass has, and the composition may really crystallise or unmix. VASP then calculated the cells in r²SCAN+rVV10 at one k-point, without spin. A cell counts as relaxed if no force is over 0.15 eV/Å. A learned potential proposes how the ions follow a strain or a field, and directions in which it slides are pinned. That can leave one cell's modulus a fifth too high. The moduli are Voigt's averages, an upper bound. Neighbours are counted within 0.4 Å of the sum of their covalent radii but not across four-membered rings, and their means are over the atoms. The mean bond length averages each kind of bond's median. The formation energy is from the elements' crystals and molecules, whose runs had their own cutoff and k-meshes, with no correction. The electrons' responses are plain r²SCAN's. The spectrum is of independent electrons on a finer mesh, with the empty bands raised by HSE06's shift. Tauc's line is fitted where α is 100,000 to 400,000 per cm. The index is at 1550 nm, from that spectrum alone. The index leaves out the defects' absorption, below the Tauc gap or under 0.25 eV in r²SCAN. A nearly gapless cell's index can be a fifth from the others'.", "check_against_measurements": {"summary": "Against measurements on chalcogenide films and glasses, this method's mean error, and its root-mean-square error in a change, were: density 3% low and 4% (32 cases, and 1 with no value); Young's modulus 14% low and 20% (32 cases); index 7% high and 11% (18 cases); dielectric constant κ 4% high and 24% (8 cases, and 2 with no value); Tauc gap 22% low and 29% (27 cases). Over amorphous materials of all sorts, they were 1% high and 2% for 50 bond lengths, and 1% high and 13% for 53 coordination numbers. Between like materials the Tauc gap did no better than predicting no change. There were too few cases to judge dielectric constant κ. No formation energy or thermal conductivity was compared.", "properties": {"density": {"bar": "met", "least_change_taken_as_resolved": "10%"}, "Young's modulus": {"bar": "missed, with an error in a change of 20%, against a bar of 13% and 44% for predicting no change", "least_change_taken_as_resolved": "22%"}, "refractive index": {"bar": "missed, with an error in a change of 11%, against a bar of 3.5% and 22% for predicting no change", "least_change_taken_as_resolved": "13%"}, "mean bond length": {"bar": "missed, with an error in a change of 2.7% among films, against a bar of 2% and 22% for predicting no change", "least_change_taken_as_resolved": "4%"}, "mean coordination number": {"bar": "missed, with an error in a change of 13% (15% among films), against a bar of 10% and 69% for predicting no change", "least_change_taken_as_resolved": "17%"}}, "failed": {"Tauc gap, between like materials": "an error in a change of 29%, against a bar of 9% and 24% for predicting no change"}}, "atoms_in_the_cell": {"Ge": 32, "S": 28, "Se": 30, "Te": 10}, "density_g_per_cm3": 3.92, "youngs_modulus_gpa": 17.533, "mean_coordination": 2.58, "mean_bond_length_angstrom": 2.353, "formation_energy_ev_per_atom": -0.202, "static_dielectric_constant": 8.544, "refractive_index": 2.47, "tauc_gap_ev": 1.681, "bulk_modulus_gpa": 12.873, "shear_modulus_gpa": 6.887, "electronic_dielectric_constant": 6.064, "hse06_gap_between_levels_at_gamma_ev": 1.745, "failures": [], "structure_from_the_learned_potential": {"cubic_cell_side_angstrom": 14.285, "positions_angstrom": {"Ge": [[9.565, 3.837, 8.264], [13.011, 9.764, 5.185], [11.942, 12.172, 6.607], [9.906, 6.267, 9.876], [7.795, 1.203, 9.687], [2.148, 0.54, 10.71], [6.333, 3.974, 14.249], [7.869, 13.831, 3.319], [12.223, 7.331, 12.624], [0.436, 8.642, 0.647], [10.788, 0.44, 7.727], [7.771, 7.471, 3.887], [6.728, 7.772, 9.307], [8.369, 4.767, 2.834], [10.286, 1.926, 3.021], [3.336, 2.296, 3.729], [11.721, 14.165, 0.66], [14.005, 2.908, 3.876], [3.92, 10.054, 13.77], [14.07, 5.107, 0.584], [3.656, 11.453, 8.497], [11.818, 10.72, 13.849], [2.295, 10.94, 5.747], [0.819, 4.976, 6.889], [1.816, 3.32, 9.724], [13.739, 13.362, 12.326], [2.839, 12.69, 13.128], [3.798, 6.113, 8.064], [5.609, 10.334, 2.771], [8.6, 11.954, 1.194], [3.543, 4.54, 0.628], [4.41, 13.836, 4.16]], "S": [[4.47, 2.749, 13.956], [7.521, 5.431, 4.786], [4.004, 0.718, 2.268], [3.017, 4.611, 6.565], [2.393, 10.67, 12.249], [1.426, 1.829, 4.803], [12.854, 11.922, 4.588], [4.324, 10.441, 6.519], [12.27, 10.072, 7.3], [4.33, 12.067, 0.356], [7.952, 6.754, 10.892], [6.319, 12.651, 4.488], [10.115, 12.267, 13.829], [10.479, 4.13, 3.167], [2.494, 7.889, 7.558], [7.072, 3.204, 1.936], [8.519, 6.777, 1.878], [3.939, 14.005, 11.74], [10.428, 4.139, 10.32], [10.11, 1.469, 0.875], [9.587, 12.421, 3.149], [12.847, 13.84, 7.76], [8.465, 1.415, 4.308], [0.602, 13.249, 10.42], [0.712, 6.974, 7.969], [5.786, 8.427, 4.034], [5.951, 6.521, 7.592], [12.789, 11.332, 11.946]], "Se": [[0.993, 9.122, 4.778], [11.756, 7.677, 10.309], [10.083, 0.609, 9.949], [12.184, 0.771, 12.689], [9.276, 8.963, 4.958], [5.918, 9.294, 12.69], [10.678, 8.65, 13.856], [9.703, 12.935, 6.584], [1.758, 5.359, 13.584], [0.999, 13.75, 14.107], [14.086, 3.594, 8.486], [12.155, 5.09, 13.424], [8.037, 9.457, 8.243], [7.306, 3.147, 8.438], [2.955, 1.468, 8.726], [3.305, 4.544, 3.017], [13.681, 5.014, 4.959], [1.202, 2.378, 11.815], [0.139, 8.183, 12.616], [1.352, 11.762, 7.71], [14.095, 2.926, 1.487], [4.705, 1.47, 5.525], [10.866, 2.6, 6.727], [14.053, 6.89, 2.149], [7.897, 3.711, 12.527], [9.634, 6.103, 7.54], [2.503, 12.451, 3.934], [5.296, 6.087, 0.157], [7.113, 13.801, 1.08], [7.561, 9.868, 1.197]], "Te": [[2.962, 8.528, 1.321], [13.578, 10.813, 1.47], [11.458, 8.102, 3.876], [6.639, 12.128, 10.825], [7.456, 1.19, 12.281], [8.904, 10.648, 10.297], [4.611, 8.674, 10.522], [3.324, 5.296, 10.442], [6.433, 13.611, 8.54], [12.369, 0.899, 4.147]]}}, "structure_relaxed_by_dft": {"cubic_cell_side_angstrom": 14.275, "positions_angstrom": {"Ge": [[9.548, 3.834, 8.249], [12.985, 9.723, 5.163], [11.924, 12.138, 6.608], [9.912, 6.274, 9.866], [7.738, 1.215, 9.687], [2.15, 0.548, 10.707], [6.337, 3.987, 14.213], [7.875, 13.803, 3.335], [12.226, 7.327, 12.606], [0.421, 8.666, 0.654], [10.754, 0.439, 7.703], [7.765, 7.459, 3.904], [6.747, 7.777, 9.295], [8.359, 4.741, 2.839], [10.283, 1.908, 3.017], [3.338, 2.275, 3.719], [11.737, 14.148, 0.661], [13.995, 2.926, 3.892], [3.93, 10.017, 13.752], [14.043, 5.128, 0.597], [3.638, 11.454, 8.498], [11.789, 10.711, 13.817], [2.267, 10.919, 5.719], [0.832, 4.982, 6.901], [1.831, 3.344, 9.737], [13.75, 13.334, 12.314], [2.861, 12.685, 13.135], [3.809, 6.127, 8.065], [5.635, 10.328, 2.762], [8.596, 11.936, 1.184], [3.535, 4.525, 0.609], [4.417, 13.798, 4.151]], "S": [[4.48, 2.739, 13.916], [7.507, 5.403, 4.796], [4.025, 0.702, 2.251], [3.03, 4.58, 6.596], [2.388, 10.664, 12.25], [1.429, 1.841, 4.821], [12.863, 11.894, 4.594], [4.312, 10.464, 6.503], [12.234, 10.02, 7.28], [4.365, 12.034, 0.356], [7.956, 6.759, 10.893], [6.325, 12.605, 4.504], [10.098, 12.264, 13.796], [10.481, 4.112, 3.157], [2.503, 7.905, 7.577], [7.057, 3.189, 1.924], [8.53, 6.752, 1.893], [3.95, 14.008, 11.744], [10.436, 4.135, 10.301], [10.1, 1.454, 0.864], [9.603, 12.401, 3.139], [12.815, 13.831, 7.758], [8.467, 1.406, 4.316], [0.621, 13.216, 10.406], [0.724, 6.981, 7.988], [5.768, 8.402, 4.008], [5.959, 6.546, 7.561], [12.793, 11.305, 11.917]], "Se": [[0.98, 9.083, 4.743], [11.764, 7.686, 10.299], [10.036, 0.628, 9.92], [12.2, 0.76, 12.678], [9.231, 8.972, 4.963], [5.91, 9.224, 12.674], [10.679, 8.622, 13.87], [9.681, 12.895, 6.571], [1.737, 5.361, 13.576], [1.016, 13.762, 14.094], [14.079, 3.619, 8.513], [12.147, 5.084, 13.402], [8.053, 9.48, 8.264], [7.275, 3.165, 8.432], [2.943, 1.477, 8.713], [3.284, 4.521, 2.998], [13.672, 5.026, 4.981], [1.21, 2.381, 11.826], [0.15, 8.19, 12.612], [1.338, 11.75, 7.689], [14.029, 2.945, 1.504], [4.702, 1.439, 5.526], [10.851, 2.605, 6.702], [13.988, 6.92, 2.154], [7.908, 3.731, 12.494], [9.61, 6.117, 7.526], [2.497, 12.429, 3.904], [5.274, 6.103, 0.173], [7.099, 13.777, 1.101], [7.589, 9.833, 1.203]], "Te": [[2.942, 8.518, 1.334], [13.535, 10.841, 1.464], [11.404, 8.138, 3.795], [6.645, 12.162, 10.882], [7.517, 1.195, 12.298], [8.906, 10.701, 10.312], [4.613, 8.7, 10.479], [3.362, 5.31, 10.45], [6.375, 13.613, 8.56], [12.382, 0.89, 4.13]]}}, "run_times": ["melt and quench on a learned NEP in LAMMPS, and an anneal on PET-MAD-S 1.6, 6 runs (100 atoms): 1,600 to 1,652 s each on 4 vCPUs (AMD EPYC).", "r²SCAN+rVV10 relaxation in VASP, 6 runs (100 atoms): 249 to 2,885 s each on 16 vCPUs (AMD EPYC, Intel Xeon).", "r²SCAN response to a field in VASP, 4 runs (100 atoms): 2,132 to 4,322 s each on 16 vCPUs (AMD EPYC).", "r²SCAN+rVV10 force constants in VASP, 4 runs (100 atoms): 558 to 944 s each on 16 vCPUs (AMD EPYC, Intel Xeon).", "r²SCAN+rVV10 elastic constants in VASP, 6 runs (100 atoms): 989 to 2,012 s each on 16 vCPUs (AMD EPYC).", "HSE06 levels in VASP, 4 runs (100 atoms): 145 to 195 s each on 16 vCPUs (AMD EPYC, Intel Xeon).", "r²SCAN optical spectrum in VASP, 4 runs (100 atoms): 515 to 735 s each on 16 vCPUs (AMD EPYC, Intel Xeon)."]}